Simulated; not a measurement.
{"formula": "Sr3CuPtO6", "space_group": "C2/c", "property": "lattice thermal conductivity", "of": {"temperature_K": 600}, "method": {"name": "the phonons' Boltzmann equation with three-phonon, four-phonon and isotope scattering but none by spins, and wave-like tunnelling between branches, on forces from r²SCAN", "program": "The DFT code, phono3py 4.13 and FourPhonon 1.3, with our own scripts for the force constants", "known_error": "In our test of r²SCAN near 300 K on 44 crystals that are bonded in three dimensions, it lay typically 13% above single crystals' measured values and 50% above polycrystals', and one in ten was off by a factor of 2. None of those was a metal or a magnet, or held hydrogen."}, "notes": ["The conductivity is a mean over directions, for the perfect lattice as it is at 0 K, whether or not that survives to this temperature.", "The force constants were fitted to the forces in 36 randomly displaced supercells, with Born charges found by perturbation theory with PBEsol+U, on the crystal as relaxed in that, with a U of 7 eV on Cu.", "The strongest bonds set the cubic forces' share, which says little of a loosely held atom.", "The carriers' medians are weighted by the heat that each mode carries, and that of the free path needn't be the product of the other two. These medians follow whichever modes still carry the heat, so more scattering can raise them.", "Branches are counted from the lowest at each wavevector.", "The phonons' mesh has 250 wavevectors, and a listed mode's share of the heat is that of all its equivalent wavevectors together. The modes nearest Γ also stand for the longer waves that the mesh misses, so their shares, and those of the lowest frequencies, depend on the mesh.", "Tunnelling between branches is in the conductivity, and is left out of the shares of the heat and of the medians.", "The grains' walls are taken to scatter every phonon. The values by axis within one grain have the bulk crystal's tunnelling.", "An element's sites are numbered in the order in which the structure lists them.", "The heat capacity and the diffusivity too are the vibrations' alone.", "Wavevectors q are in the reciprocal axes of the conventional cell.", "The values leave out spin–orbit coupling.", "The remaining notes are on the crystal's structure and ground state.", "r²SCAN can choose the wrong magnetic order, or give one to a crystal that really has none."], "caution": "The crystal's structure or ground state is in some doubt; see the notes after the results.", "structure": {"cell": {"a": 9.344, "b": 9.744, "c": 6.687, "beta": 91.55}, "sites": [["Sr", "4e", 0, 0.1008, 0.25], ["Sr", "8f", 0.1855, 0.426, 0.3768], ["Cu", "4e", 0, 0.6943, 0.25], ["Pt", "4c", 0.25, 0.25, 0], ["O", "8f", 0.0557, 0.3382, 0.0358], ["O", "8f", 0.146, 0.072, 0.9288], ["O", "8f", 0.2091, 0.3134, 0.7151]], "relaxed_in": "r²SCAN", "starting_structure": "a measured one from the Crystallography Open Database"}, "values": {"conductivity_W_per_m_K": 2.7, "conductivity_by_axis_W_per_m_K": {"a": 2.9, "b": 2.0, "c": 3.0}, "principal_conductivities_W_per_m_K": [2.0, 2.4, 3.5], "isotopically_pure_conductivity_W_per_m_K": 2.7, "conductivity_in_100_nm_grains_W_per_m_K": 2.3, "conductivity_by_axis_within_one_100_nm_grain_W_per_m_K": {"a": 2.5, "b": 1.7, "c": 2.6}, "frequency_below_which_heat_is_carried_in_100_nm_grains_cm-1": {"50%": 69, "90%": 188}, "percent_of_heat_by_the_lowest_three_branches_in_100_nm_grains": 67, "lattice_thermal_diffusivity_mm2_per_s": 0.94, "isochoric_heat_capacity_MJ_per_m3_K": 2.84, "heat_carriers": {"median_free_path_nm": 14, "median_speed_km_per_s": 2.7, "median_lifetime_ps": 4.6, "percent_of_heat_capacity_that_carries_half_the_heat": 0.91}, "frequency_below_which_heat_is_carried_cm-1": {"50%": 63, "90%": 168}, "percent_of_heat_by_frequency_cm-1": {"0 to 50": 37, "50 to 100": 41, "100 to 150": 10, "150 to 200": 5, "200 to 250": 2, "250 to 300": 1, "300 to 350": 1, "over 350": 4}, "percent_of_heat_by_branch": {"1": 22, "2": 26, "3": 24, "4": 5, "5": 2, "6": 1, "7 to 66": 20}, "modes_that_carry_the_most_heat": [{"branch": 3, "at": "q = (1/5, 0, 0)", "equivalent_wavevectors": 2, "frequency_cm-1": 36, "speed_km_per_s": 4.9, "lifetime_ps": 18, "percent_of_heat": 3.5}, {"branch": 3, "at": "q = (1/5, 1/5, 0)", "equivalent_wavevectors": 4, "frequency_cm-1": 49, "speed_km_per_s": 4.7, "lifetime_ps": 8.1, "percent_of_heat": 2.5}, {"branch": 3, "at": "q = (0, 1/5, 0)", "equivalent_wavevectors": 2, "frequency_cm-1": 34, "speed_km_per_s": 4.8, "lifetime_ps": 13, "percent_of_heat": 2.2}, {"branch": 2, "at": "q = (1/5, 0, 0)", "equivalent_wavevectors": 2, "frequency_cm-1": 23, "speed_km_per_s": 3.4, "lifetime_ps": 24, "percent_of_heat": 2.1}, {"branch": 3, "at": "q = (0, 1/5, 1/5)", "equivalent_wavevectors": 4, "frequency_cm-1": 62, "speed_km_per_s": 4.8, "lifetime_ps": 5.0, "percent_of_heat": 2.0}, {"branch": 2, "at": "q = (0, 0, 1/5)", "equivalent_wavevectors": 2, "frequency_cm-1": 33, "speed_km_per_s": 3.3, "lifetime_ps": 16, "percent_of_heat": 2.0}, {"branch": 3, "at": "q = (0, 0, 1/5)", "equivalent_wavevectors": 2, "frequency_cm-1": 54, "speed_km_per_s": 5.1, "lifetime_ps": 6.5, "percent_of_heat": 2.0}, {"branch": 2, "at": "q = (0, 1/5, 1/5)", "equivalent_wavevectors": 4, "frequency_cm-1": 38, "speed_km_per_s": 3.2, "lifetime_ps": 10, "percent_of_heat": 1.9}], "heat_capacity_weighted_anharmonic_linewidth_percent_of_frequency": 3.7, "cubic_forces_at_classical_thermal_displacements_percent_of_harmonic": 22, "four_phonon_percent_of_heat_carrying_phonons_scattering": 9, "tunnelling_percent_of_conductivity": 18}, "ground_state": {"method": "r²SCAN", "program": "dft", "energy_above_hull_meV_per_atom": 0, "magnetic_order": "antiferromagnetic"}, "notes_on_the_results": {"notes": ["The direction of the lowest principal value lies along b.", "The forces are those of the antiferromagnetic state that was calculated, at 0 K. Its spins then have less symmetry than the crystal, so the fit averages the force constants over their domains, and misses the harmonic forces by 0.3%. Heat that the spins carry is left out, and so is their scattering of phonons. That scattering would lower the lattice's part, above all where the spins are disordered. In our test at 300 K, MnF₂, MnO and MnTe, and NiO and Fe₂O₃ with a U, came out at 0.7 to 1.4 times their measured conductivities, but Cr₂O₃ at 3.4 times.", "The conductivity would be 9% higher without four-phonon scattering, and unchanged in the relaxation-time approximation.", "Our own correction for the longest sound waves, which phono3py's mesh samples poorly, gives 12% of the conductivity.", "Tunnelling isn't calculated again for the mean values without four-phonon scattering, with one isotope of each element and in grains, but is held at 0.49 W/(m K).", "By the fitted force constants, the lowest optical mode at Γ is 104 cm⁻¹, with 77% of its kinetic energy on Sr (43% on Sr1 and 34% on Sr2) and 15% on Cu; and the lowest mode of the waves that double the cell, at q = (1/2, 1/2, 0), is 58 cm⁻¹, with 47% of its kinetic energy on Sr (41% on Sr2), 23% on Pt, 16% on Cu and 14% on O.", "A separate calculation of its harmonic spectrum, by frozen waves, found no imaginary mode at its own wavevectors.", "The remaining notes are on the crystal's structure and ground state.", "Without a U, the gap in r²SCAN of a compound with moments on an open d shell can be several times too narrow."]}, "run_times": {"this_property": ["Drawing of randomly displaced supercells: 3 s on 4 vCPUs (Intel Xeon).", "r²SCAN single point, 40 runs (spin-polarised): from 60 s (132 atoms, 4 k-points) to 7.5 min (220 atoms, 2×2×2 k-mesh) on 16 vCPUs (AMD EPYC), summing to 1.7 h.", "PBEsol+U single point, 3 runs (44 atoms, spin-polarised): from 21 s (16 k-points) to 58 s (64 k-points) on 16 vCPUs (AMD EPYC), summing to 1.7 min.", "PBEsol+U search for the lowest filling of the orbitals (44 atoms, 6 k-points, spin-polarised, light settings): 57 s on 4 vCPUs (AMD EPYC).", "PBEsol+U relaxation, 2 runs (44 atoms, spin-polarised): 42 s (16 k-points, 6 steps) and 52 s (36 k-points, 2 steps) on 16 vCPUs (AMD EPYC).", "PBEsol+U single point with band energies, 2 runs (44 atoms, 64 k-points, spin-polarised): 69 s (bands at 29 k-points) and 2.3 min (bands at 128 k-points) on 16 vCPUs (AMD EPYC).", "PBEsol+U DFPT permittivity and Born charges with their ground state (44 atoms, 48 k-points, 96-point k-mesh for the field's response in a reduced basis, spin-polarised): 21 min on 32 vCPUs (AMD EPYC).", "phono3py and FourPhonon, phonon Boltzmann transport with three-phonon scattering and randomly sampled four-phonon processes, after a fit of force constants to given forces (22 atoms, 250 three-phonon q-points): 5.5 min on 16 vCPUs (AMD EPYC).", "Together these used 41 vCPU-hours."]}}